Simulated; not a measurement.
{"formula": "Sc2HfS4", "space_group": "Cmmm", "property": "orbital make-up of the electronic states", "method": {"name": "r²SCAN, with Löwdin's projections of the states", "program": "our DFT code", "known_error": "In our tests on 61 crystals, our DFT code and VASP agreed within 0.05 eV on a centre and 1 point on a share nine times in ten, but another choice of orbitals often changes a share by 10 to 60% of itself, and typically moves a centre by 0.1 eV, or by 0.3 for an early metal's d and 0.7 for a metal's p."}, "notes": ["Our DFT code projects the states on free atoms' orbitals, made orthogonal by Löwdin's method, and our own script averages over energy, so counts and shares are approximate.", "A shell's centre is the mean energy of the middle 80% of its filled states, over all its element's atoms, and its marks are the means around their 10% and 90% points. Its count includes its share of the bonds, so a formally empty shell has one too.", "Energies are from the Fermi level, and states are counted down to −17 eV. A shell may have gaps between its marks, so its centre is a mean and needn't be a level. Weight in a distant band can pull a mark far out, and the centre too.", "Densities of states are of both spins, and are converged to about 5%, except beside narrow peaks and in dips. Those at the Fermi level are averaged over about 0.1 eV, so beside a steep edge they take in its tail.", "The rest of the states lies in shells that aren't named, such as most elements' outer s, or in no orbital, as between the atoms. Most metals' empty p shells aren't projected on, so their neighbours' counts and shares take in part of that weight.", "The d shell of Sc is wide enough to take in part of the neighbours' states, so its weight in the filled states and at the Fermi level can be too high.", "These states are calculated without spin–orbit coupling, which would split Hf 5d."], "values": {"filled_shells": {"Sc 3d": {"electrons_per_atom": 1.8, "centre_eV": null, "lower_mark_eV": null, "upper_mark_eV": -0.3}, "Hf 5d": {"electrons_per_atom": 2.9, "centre_eV": null, "lower_mark_eV": null, "upper_mark_eV": -0.4}, "S 3p": {"electrons_per_atom": 4.7, "centre_eV": -4.85, "lower_mark_eV": -6.4, "upper_mark_eV": -3.3}}, "states_at_the_fermi_level_per_eV_per_atom": 0.41, "mean_states_per_eV_per_atom_in_ranges_from_the_fermi_level": {"−1.5 to 0 eV": 0.19, "−0.3 to 0 eV": 0.38, "0 to 0.3 eV": 0.46, "0 to 1.5 eV": 0.64}, "shares_at_the_fermi_level_percent": {"Sc 3d": 48, "Hf 5d": 34, "S 3p": 12, "the rest": 7}, "states_at_the_fermi_level_per_eV_per_atom_of_its_element": {"Sc 3d": 0.69, "Hf 5d": 0.98, "S 3p": 0.086}}, "structure": {"cell": {"a": 7.399, "b": 10.268, "c": 3.636}, "sites": [["Sc", "4e", 0.25, 0.25, 0], ["Hf", "2c", 0.5, 0, 0.5], ["S", "4g", 0.2552, 0, 0], ["S", "4j", 0, 0.2477, 0.5]], "relaxed_in": "r²SCAN", "starting_structure": "a calculated one from the Alexandria database"}, "ground_state": {"method": "r²SCAN", "program": "our DFT code", "energy_above_hull_meV_per_atom": 10, "magnetic_order": "none"}, "notes_on_the_results": {"notes": ["Part of Sc 3d lies far down, among the s bands, which pull its lower mark down to −10.2 eV, and can pull its centre too, which comes out at −3.91 eV, so neither is given as a value.", "Part of Hf 5d lies far down, among the s bands, which pull its lower mark down to −12.4 eV, and can pull its centre too, which comes out at −4.94 eV, so neither is given as a value.", "Within 1.5 eV of the Fermi level the density of states, per eV and atom and averaged over about 0.1 eV, is highest (1.25) at the upper end of that range. Unaveraged, it is under 0.002, as in a gap or a very light band, from about −2.42 to −1.47 eV."]}, "run_times": {"this_property": ["Our DFT code, r²SCAN single point with density of states (7 atoms, 360 k-points, 2,178-point k-mesh for the density of states): 17 s on 16 vCPUs (AMD EPYC)."]}}